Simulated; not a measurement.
{"property": "binding of a point defect to a dislocation", "host": "SiC", "host_structure": "4H", "dislocation": "basal 90° Shockley partial", "burgers_vector": "1/3⟨1-100⟩, 1.78 Å long", "line": "⟨11-20⟩", "glide_plane": "(0001)", "core": "C core", "form": "glide set, with the double-period reconstruction", "defect": "interstitial C", "series": ["Interstitials at the basal 90° Shockley partial (C core; double period) in 4H-SiC, by defect", "Interstitial C at the dislocations of 4H-SiC, by dislocation"], "definition": "The defect's energy in the perfect crystal less that at its best place found at the core, each over the same cell without it, so that a positive value means attraction. The defect is defined by the atoms added and removed, and may take any shape. The main value has the Fermi level at the middle of each method's own gap, and on each side the charge that HSE06 makes stable there, among those found. The cores' own bands keep their filling.", "cell": "A periodic cell of 896 atoms, 12.3 Å long along the line, has two straight dislocations of opposite sign, joined by a ribbon of single Shockley stacking fault. Each lies 19 Å from the nearest other, and the cell was strained to cancel its mean stress, except along the line. The two cores are chemically unlike. One dislocation takes the defect.", "method": "Plane-wave PAW DFT in our DFT code, at 0 K, with no vibrations or spin–orbit coupling. Every run has a cutoff of 330 eV (the middle of its fade, and below the program's default for many elements) and Gaussian smearing of 0.01 eV. r²SCAN relaxed the structures, at its own lattice. The values in HSE06 and a dielectric-dependent r²SCAN hybrid (15.1% exact exchange, which is 1/ε∞ in r²SCAN) are single points on those. Each supercell's energy follows our DFT code's search for lower electronic states, magnetic ones included. The reference is a perfect supercell of 896 atoms with the same length along the line. Forces are under 0.02 eV/Å, at the k-point (¼, ¼, ¼). Charged cells have Kumagai and Oba's correction, with r²SCAN's static permittivity (a mean of 10.0), and the two cells are aligned by the potential at the atoms farthest from the cores. A charge counts only where our own test finds its carriers bound to the defect, and not spread through the cell or along a core. A carrier that only a hybrid's own relaxation would trap is missed.", "search": "At the core the learned potential PET-MAD made 96 relaxations, from unlike hollows and other places and from random leaps. At each charge of the main search another learned potential relaxed 76 starts. In 216 more in all, the interstitial had changed places with a near atom. DFT relaxed 15 structures: the lowest of those, and at other charges its own lowest and some with a bond opened. The perfect crystal was searched likewise, with 19 in DFT.", "known_errors": "This kind of calculation missed its small check against measurements. In Si, r²SCAN binds neutral O 44% and neutral B 90% more strongly than measured, and neutral Au 53% more weakly, though measurements average over sites. A weaker check of sites, mostly against images of nitride alloys, passed with 9 of 10: in eight cases in GaN, AlN and diamond (four from one experiment) r²SCAN puts the solute on the observed side of the core, as its size alone would, and in GaN it picks the dislocation that gathers more Al, but not the one that gathers more Mg. Binding energies in other hosts, and the charge levels, are unchecked. In 15 repeats, a cell with 1.8 times the atoms changed r²SCAN's binding by 0.025 eV (3%) on average, and by up to 0.08 eV (20%) for a charged dopant in GaAs. In 5, a longer line changed it by 0.016 eV (1%) on average. In 29 random cases, two searches from different seeds, one twice as wide and neither with exchanges of atoms, gave main values within 0.05 eV in 25. For a vacancy and an interstitial in SiC they differed by 0.6 and 0.7 eV (19 and 66%). In 6 cases the energy at some charge differed by over 0.1 eV, so the other charges and the levels are less sure. On 67 bindings in 14 semiconductors, r²SCAN in VASP differed by 0.024 eV (2%) on average, and at most by 0.18 eV (43%), for Cu in InP. That leaves out five in which VASP ended in another spin state, and those in which it gave no value. In 58 tests of r²SCAN, PBEsol and RPBE on small cells, these settings gave forces within 0.5% of those at 600 eV with the default cores.", "charge": {"at_the_core": 0, "in_the_perfect_crystal": 0}, "binding_energy_eV": {"r²SCAN": 5.42, "HSE06": 5.49, "dielectric-dependent r²SCAN hybrid": 5.47}, "agreement": "All find attraction. They span 0.07 eV, or 1% of their mean size.", "by_charge": {"+2": {"r²SCAN at the core": "leaves holes in a band", "r²SCAN in the perfect crystal": "2 C at 0.57–0.70 Å from the defect's middle, 0.0 μB"}, "+1": {"r²SCAN at the core": "2 Si + 3 C at 1.07–2.07 Å from the defect's middle, 1.0 μB", "r²SCAN in the perfect crystal": "2 C + 2 Si at 0.45–2.03 Å from the defect's middle, 1.0 μB", "binding_eV": {"r²SCAN": 4.79, "HSE06": 4.82}}, "0": {"r²SCAN at the core": "1 Si + 3 C at 0.96–1.87 Å from the defect's middle, 0.0 μB", "r²SCAN in the perfect crystal": "2 C + 2 Si at 0.59–2.06 Å from the defect's middle, 2.0 μB", "binding_eV": {"r²SCAN": 5.42, "HSE06": 5.49}}, "−1": {"r²SCAN at the core": "1 Si + 3 C at 0.99–1.84 Å from the defect's middle, 1.0 μB", "r²SCAN in the perfect crystal": "a central C with 1 C + 3 Si at 1.43–2.05 Å, 1.0 μB", "binding_eV": {"r²SCAN": 5.94, "HSE06": 5.94}}, "−2": {"r²SCAN at the core": "1 Si + 3 C at 1.03–1.78 Å from the defect's middle, 0.0 μB, but not stable while the clean core is neutral, so the core itself may hold these carriers", "r²SCAN in the perfect crystal": "a central C with 1 C + 3 Si at 1.46–1.97 Å, 0.0 μB"}}, "charge_levels": {"about": "Transitions between the charges that count, in eV above the perfect crystal's valence edge, so with no shallow, hydrogen-like ones. HSE06 has only the charges that r²SCAN makes stable in or near its gap, at the core or in the crystal. The core's are given only within the window in which the clean core stays neutral, as judged by the clean array's bands and by opening a bond to trap two carriers.", "r²SCAN": {"crystal's_gap": 2.61, "in_the_perfect_crystal": {"+2/+1": 0.63, "+1/0": 1.13, "0/−1": 2.22, "−1/−2": 2.32}, "window": [0.48, 2.4], "at_the_core": {"0/−1": 1.69}, "binding_eV_with_the_Fermi_level_at_the_window's_ends": [4.64, 5.86]}, "HSE06": {"crystal's_gap": 3.14, "in_the_perfect_crystal": {"+2/+1": 0.99, "+1/0": 1.52, "0/−1": 2.58, "−1/−2": 2.69}, "window": [0.49, 2.91], "at_the_core": {"+1/0": 0.85, "0/−1": 2.12}, "binding_eV_with_the_Fermi_level_at_the_window's_ends": [4.32, 5.72]}}, "by_place": {"about": "r²SCAN's binding at each unlike place that it relaxed, with the charge 0 there and in the perfect crystal.", "columns": ["x from the core's middle (Å)", "y", "the clean site's volume (% over the crystal's)", "nearest atoms", "binding (eV)"], "rows": [[0.4, 0.2, -0.2, "1 Si + 3 C at 0.96–1.87 Å from the defect's middle, with 0 μB, for 2 in the crystal", 5.42], [-0.3, 0.2, -1.0, "1 Si + 3 C at 0.92–1.97 Å from the defect's middle, with 0 μB, for 2 in the crystal", 5.19], [0.8, -0.1, -1.2, "a central C with 2 C + 1 Si at 1.41–1.84 Å, with 0 μB, for 2 in the crystal", 4.16], [-1.0, 0.1, -0.3, "a central C with 2 C + 1 Si at 1.40–1.81 Å, with 0 μB, for 2 in the crystal", 3.97]]}, "structures_in_r²SCAN": {"about": "Of the main states. Atoms are given in Å from the middle of the defect, with z along the line, and at the core y normal to (0001). The crystal's nearest neighbours are 1.89 Å apart. An interstitial's clean site is the six nearest atoms of the clean cell.", "clean_core": {"period_ang": 6.16, "in_6.16_ang_of_line": {"rings_of_3_4_5_or_7_atoms": {"5": 4, "7": 8}, "atoms_without_their_four_usual_neighbours": {"C bonded to 1 C and 3 Si": 4}}, "shortest_and_longest_bonds_ang": {"Si–C": [1.82, 2.0], "C–C": [1.68, 1.69]}, "least_and_greatest_bond_angle_deg": [92, 136]}, "at_the_core": {"ang_from_the_core's_middle": 0.4, "side": "level with its middle", "clean_site's_Voronoi_volume_percent_over_the_crystal's": -0.2, "electron's_potential_energy_at_the_clean_site_over_the_far_atoms'_eV": -0.44, "nearest_atoms": "1 Si + 3 C at 0.96–1.87 Å from the defect's middle", "host_atoms_that_moved_over_0.3_bonds": 3, "moment_added_to_the_cell_muB": 0.0, "atoms": ["Si -0.85 0.43 -0.06", "C 0.45 -0.35 -1.19", "C -0.14 -0.23 1.43", "C 1.79 -0.41 -0.33", "Si 1.72 0.31 1.48", "C -0.51 2.30 -0.13", "Si -0.26 -2.11 1.45", "C -2.64 -0.18 -0.08", "C 0.59 -0.20 -2.58", "Si -0.24 -2.28 -1.61", "C -1.13 -2.76 -0.09", "Si -0.85 0.43 2.93", "Si 2.24 -2.22 -0.10", "Si 1.38 2.86 -0.10", "Si 2.84 0.39 -1.60"]}, "in_the_perfect_crystal": {"nearest_atoms": "2 C + 2 Si at 0.59–2.06 Å from the defect's middle", "host_atoms_that_moved_over_0.3_bonds": 1, "moment_added_to_the_cell_muB": 2.0, "relaxation_volume_from_the_cell's_pressure_ang3": 13.3, "atoms": ["C -0.50 0.31 0.00", "C 0.66 -0.41 0.00", "Si -0.98 0.72 -1.66", "Si -0.97 0.72 1.66", "Si 0.23 -2.14 0.00", "Si 2.14 0.57 0.00", "C 0.09 -0.01 -3.05", "C 0.09 -0.01 3.05", "C 1.88 2.45 0.00", "C -0.77 -2.57 1.53", "C -0.77 -2.57 -1.53", "C -2.68 -0.02 1.59", "C -2.68 -0.02 -1.59", "C -0.83 2.57 -1.58", "C -0.83 2.57 1.58", "C 2.89 -0.05 1.58", "C 2.89 -0.05 -1.58", "C 2.01 -2.69 0.00"]}}, "run_times": ["r²SCAN relaxation of the host alone in the dipole's cell, with a search for lower electronic states, in our DFT code (896 atoms): 516 s on 32 vCPUs (AMD EPYC).", "a search of a defect's sites and shapes, with the learned potential PET-MAD, 2 runs (896 atoms): 551 to 869 s each on 16 vCPUs (AMD EPYC).", "r²SCAN relaxation of the defect in the dipole's cell, with a search for lower electronic states, in our DFT code, 12 runs (897 atoms): 732 to 4,093 s each on 32 vCPUs (AMD EPYC, Intel Xeon).", "relaxations with a learned potential, and not DFT, 19 runs (897 atoms): 11 to 47 s each on one shared H100.", "r²SCAN relaxation of the defect in the dipole's cell, with a search for lower electronic states, in our DFT code, 3 runs (897 atoms): 56 to 66 s each on one H100.", "HSE06 single point of the defect in the dipole's cell, with a search for lower electronic states, in our DFT code, 4 runs (897 atoms): 60 to 66 s each on one H100.", "HSE06 single point of the host alone in the dipole's cell, with a search for lower electronic states, in our DFT code (896 atoms): 58 s on one H200.", "r²SCAN relaxation of carriers that the clean core traps, in the dipole's cell, with a search for lower electronic states, in our DFT code, 2 runs (896 atoms): 707 to 1,144 s each on 32 vCPUs (AMD EPYC).", "HSE06 single point of carriers that the clean core traps, in the dipole's cell, with a search for lower electronic states, in our DFT code (896 atoms): 91 s on one H200.", "dielectric-dependent r²SCAN hybrid single point of the defect in the dipole's cell, with a search for lower electronic states, in our DFT code (897 atoms): 85 s on one H200.", "dielectric-dependent r²SCAN hybrid single point of the host alone in the dipole's cell, with a search for lower electronic states, in our DFT code (896 atoms): 86 s on one H100.", "r²SCAN relaxation of the host alone in the perfect supercell, with a search for lower electronic states, in our DFT code (896 atoms): 455 s on 32 vCPUs (AMD EPYC).", "r²SCAN relaxation of the defect in the perfect supercell, with a search for lower electronic states, in our DFT code, 18 runs (897 atoms): 857 to 7,395 s each on 32 vCPUs (AMD EPYC, Intel Xeon).", "r²SCAN relaxation of the defect in the perfect supercell, with a search for lower electronic states, in our DFT code (897 atoms): 59 s on one H100.", "HSE06 single point of the defect in the perfect supercell, with a search for lower electronic states, in our DFT code, 2 runs (897 atoms): 63 to 67 s each on one H100.", "HSE06 single point of the host alone in the perfect supercell, with a search for lower electronic states, in our DFT code (896 atoms): 61 s on one H200.", "HSE06 single point of the defect in the perfect supercell, with a search for lower electronic states, in our DFT code, 3 runs (897 atoms): 58 to 68 s each on one H200.", "dielectric-dependent r²SCAN hybrid single point of the defect in the perfect supercell, with a search for lower electronic states, in our DFT code (897 atoms): 77 s on one H200.", "dielectric-dependent r²SCAN hybrid single point of the host alone in the perfect supercell, with a search for lower electronic states, in our DFT code (896 atoms): 88 s on one H100."]}